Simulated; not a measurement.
{"series": "the passivants of one O vacancy (at O156, a vacancy of O) in a stack of Al₂O₃ on 4H-SiC(0001), by the passivant", "what_changes": "the passivant", "about": "These values are gathered from the members' own records, and the series may have further members that aren't given here. A pair of members is compared in the methods that have both. The methods disagree on it if two put it in opposite orders, each by more than any stated margin, and it's otherwise too close to tell if one is within that margin. Signs are counted likewise. A percentage is null where the mean size is within the margin. Agreement between methods doesn't show that they're right.", "quantities": [{"quantity": "the binding energy against the free atoms or radicals, in eV, with the Fermi level at mid-gap in 4H-SiC", "methods_and_checks": ["Plane-wave PAW DFT, with waves that fade out about a cutoff of 510 eV and end at 561, the one k-point (¼, ¼, ¼) and 0.01 eV of Gaussian smearing. The meta-GGA r²SCAN and the screened hybrid HSE06 each relaxed all the atoms, at a fixed lattice. The learned potential PET-MAD proposed the forms. Each defect is in its lowest held charge, and a group such as OH is whole unless a note says otherwise. A layer's band edges are calculated apart, in the same functional on a k-mesh, and lined up by the potential at its inner atoms. They are the bulk material's, and lack a thin layer's confinement, though a monolayer's are those of the lone sheet. A crystal's have r²SCAN's shift from spin–orbit coupling, which nothing else has, and a glass's lie in the tails of its bands. Against 10 measured activation energies of H₂'s reaction with dangling bonds and of the H's loss, with zero-point terms, HSE06 was 0.35 eV off on average (16% of their size). That missed our marks, but beat predicting no change between like cases. The others' mean misses were: HISS 0.36 eV (17%), r²SCAN 0.39 eV (18%). At the Si and Ge of a channel, its barriers counted from H₂ in the gas were on average 0.33 eV too low (21%), and its energies to free an H atom 0.48 eV too high (18%). Some of the measured barriers count from H₂ dissolved in the oxide, which could move that first error by 0.1 eV (6%) either way. Those are all in Si, SiGe, SiC or SiO₂, and no other material's, passivant's or step's energy was checked. r²SCAN's anharmonic X–H stretches were on average 2.6% from 12 measured ones, some of them on free surfaces. That failed our check, as it did no better between like cases than predicting no change. Against 10 measured levels of dangling bonds at Si and SiC under SiO₂, HSE06 was 0.58 eV off on average (28% of the gap). That failed our check, as it did no better between like cases than predicting no change. On Si its +1/0 levels were on average 0.31 eV too low (28%), and its 0/−1 levels 0.13 eV too high (12%). On SiC those of a C adatom over a second-layer C, which may not be the measured centre, were 2.01 eV too high (62%). On the hollow site, which was tried afterwards, its +1/0 level was 0.43 eV too low (13%), and its 0/−1 level 0.92 eV too high (28%). Against 46 measured levels of main-group defects in bulk crystals, placed in the middle of such stacks' channels, HSE06 gave a value for 43, and was 0.13 eV off on average (7% of the gap). That missed our marks, but beat predicting no change between like cases. Against 24 measured levels of transition metals placed likewise, HSE06 was 0.18 eV off on average (13% of the gap). That passed our check. Against 9 measured levels in insulators, which are less surely assigned, HSE06 gave a value for 7, and was 0.54 eV off on average (8% of the insulator's calculated gap), mostly too low. That missed our marks, but beat predicting no change between like cases. Against 36 measured valence offsets at insulators, HSE06 was 0.73 eV off on average (36% of their size), mostly too low. That missed our marks, but beat predicting no change between like cases. HSE06's isotropic hyperfine couplings were a median of 22% from 9 measured ones. That missed our marks, but beat predicting no change between like cases. For Al₂O₃ on 4H-SiC(0001), the HSE06 barrier for holes from 4H-SiC into amorphous Al₂O₃, at its (0001) face, is 0.25 eV (14%) under one laboratory's measurement. For Al₂O₃ on 4H-SiC(0001), the HSE06 barrier for electrons from 4H-SiC into amorphous Al₂O₃, at its (0001) face, is 0.89 eV (57%) under one laboratory's measurement. On Al₂O₃ on 4H-SiC(0001): The disorder of so small a cell leaves a built-in field of about 0.9 V/nm in the film, in HSE06, which shifts its levels with depth."], "members": [{"member": "2 F", "note": "Bare: In HSE06 these atoms have left their sites in the clean stack, by up to 1.7 Å: in charge 0, Al197. The energies and levels of such a charge include that rearrangement. With the passivant: In HSE06 these atoms have left their sites in the clean stack, by up to 1.9 Å: in charge 0, Al197. The energies and levels of such a charge include that rearrangement.", "HSE06": 10.74, "HISS": 11.23, "r²SCAN": 11.29}, {"member": "2 H", "note": "At mid-gap HSE06 has the charge 0 when bare, and +2 with the passivant. In HSE06's charge +4 the passivant has left the vacancy's neighbours, and bonds only to O257 and O162. That charge's energies and levels are those of the open vacancy with the passivant beside it. In HSE06's charge +3 the passivant has left the vacancy's neighbours, and bonds only to O257 and O162. That charge's energies and levels are those of the open vacancy with the passivant beside it. Bare: In HSE06 these atoms have left their sites in the clean stack, by up to 1.7 Å: in charge 0, Al197. The energies and levels of such a charge include that rearrangement.", "HSE06": 5.03, "HISS": 5.27, "r²SCAN": 4.74}, {"member": "F", "note": "At mid-gap HSE06 has the charge 0 when bare, and +1 with the passivant. Bare: In HSE06 these atoms have left their sites in the clean stack, by up to 1.7 Å: in charge 0, Al197. The energies and levels of such a charge include that rearrangement. With the passivant: In HSE06 these atoms have left their sites in the clean stack, by up to 2.2 Å: in charge 0, Al197; in charge −1, O159 and Al197. The energies and levels of such a charge include that rearrangement.", "HSE06": 6.16, "HISS": 6.43, "r²SCAN": 6.3}, {"member": "H", "note": "At mid-gap HSE06 has the charge 0 when bare, and +1 with the passivant. In HSE06's charge +3 the passivant has left the vacancy's neighbours, and bonds only to O162. That charge's energies and levels are those of the open vacancy with the passivant beside it. In HSE06's charge +2 the passivant has left the vacancy's neighbours, and bonds only to O162. That charge's energies and levels are those of the open vacancy with the passivant beside it. Bare: In HSE06 these atoms have left their sites in the clean stack, by up to 1.7 Å: in charge 0, Al197; in charge −1 and −2, O159 and Al197. The energies and levels of such a charge include that rearrangement. With the passivant: In HSE06 these atoms have left their sites in the clean stack, by up to 1.5 Å: in charge −1, O159. The energies and levels of such a charge include that rearrangement.", "HSE06": 3.31, "HISS": 3.5, "r²SCAN": 3.26}, {"member": "N", "note": "At mid-gap HSE06 has the charge 0 when bare, and −1 with the passivant. Bare: In HSE06 these atoms have left their sites in the clean stack, by up to 1.7 Å: in charge 0, Al197. The energies and levels of such a charge include that rearrangement. With the passivant: In HSE06 these atoms have left their sites in the clean stack, by up to 1.6 Å: in charge −1, Al197. The energies and levels of such a charge include that rearrangement.", "HSE06": 6.32, "HISS": 6.29, "r²SCAN": 6.63}], "agreement": {"margin": 0.05, "all methods": {"on_each_member's_sign": {"agree": 5, "disagree": 0}, "on_each_pair's_order": {"agree": 9, "disagree": 1}}, "HISS against HSE06": {"on_each_member's_sign": {"agree": 5, "disagree": 0}, "on_each_pair's_order": {"agree": 9, "disagree": 1}, "mean_difference": 0.232, "mean_absolute_difference_as_percent_of_the_mean_size": 3.9, "mean_absolute_difference_in_changes_between_members_as_percent_of_their_mean_size": 6.9}, "r²SCAN against HSE06": {"on_each_member's_sign": {"agree": 5, "disagree": 0}, "on_each_pair's_order": {"agree": 10, "disagree": 0}, "mean_difference": 0.132, "mean_absolute_difference_as_percent_of_the_mean_size": 4.2, "mean_absolute_difference_in_changes_between_members_as_percent_of_their_mean_size": 12.6}}}, {"quantity": "the energy that passivation takes up, in eV, with atoms exchanged with their elements and the Fermi level at mid-gap in 4H-SiC", "methods_and_checks": ["Plane-wave PAW DFT, with waves that fade out about a cutoff of 510 eV and end at 561, the one k-point (¼, ¼, ¼) and 0.01 eV of Gaussian smearing. The meta-GGA r²SCAN and the screened hybrid HSE06 each relaxed all the atoms, at a fixed lattice. The learned potential PET-MAD proposed the forms. Each defect is in its lowest held charge, and a group such as OH is whole unless a note says otherwise. A layer's band edges are calculated apart, in the same functional on a k-mesh, and lined up by the potential at its inner atoms. They are the bulk material's, and lack a thin layer's confinement, though a monolayer's are those of the lone sheet. A crystal's have r²SCAN's shift from spin–orbit coupling, which nothing else has, and a glass's lie in the tails of its bands. Against 10 measured activation energies of H₂'s reaction with dangling bonds and of the H's loss, with zero-point terms, HSE06 was 0.35 eV off on average (16% of their size). That missed our marks, but beat predicting no change between like cases. The others' mean misses were: HISS 0.36 eV (17%), r²SCAN 0.39 eV (18%). At the Si and Ge of a channel, its barriers counted from H₂ in the gas were on average 0.33 eV too low (21%), and its energies to free an H atom 0.48 eV too high (18%). Some of the measured barriers count from H₂ dissolved in the oxide, which could move that first error by 0.1 eV (6%) either way. Those are all in Si, SiGe, SiC or SiO₂, and no other material's, passivant's or step's energy was checked. r²SCAN's anharmonic X–H stretches were on average 2.6% from 12 measured ones, some of them on free surfaces. That failed our check, as it did no better between like cases than predicting no change. Against 10 measured levels of dangling bonds at Si and SiC under SiO₂, HSE06 was 0.58 eV off on average (28% of the gap). That failed our check, as it did no better between like cases than predicting no change. On Si its +1/0 levels were on average 0.31 eV too low (28%), and its 0/−1 levels 0.13 eV too high (12%). On SiC those of a C adatom over a second-layer C, which may not be the measured centre, were 2.01 eV too high (62%). On the hollow site, which was tried afterwards, its +1/0 level was 0.43 eV too low (13%), and its 0/−1 level 0.92 eV too high (28%). Against 46 measured levels of main-group defects in bulk crystals, placed in the middle of such stacks' channels, HSE06 gave a value for 43, and was 0.13 eV off on average (7% of the gap). That missed our marks, but beat predicting no change between like cases. Against 24 measured levels of transition metals placed likewise, HSE06 was 0.18 eV off on average (13% of the gap). That passed our check. Against 9 measured levels in insulators, which are less surely assigned, HSE06 gave a value for 7, and was 0.54 eV off on average (8% of the insulator's calculated gap), mostly too low. That missed our marks, but beat predicting no change between like cases. Against 36 measured valence offsets at insulators, HSE06 was 0.73 eV off on average (36% of their size), mostly too low. That missed our marks, but beat predicting no change between like cases. HSE06's isotropic hyperfine couplings were a median of 22% from 9 measured ones. That missed our marks, but beat predicting no change between like cases. For Al₂O₃ on 4H-SiC(0001), the HSE06 barrier for holes from 4H-SiC into amorphous Al₂O₃, at its (0001) face, is 0.25 eV (14%) under one laboratory's measurement. For Al₂O₃ on 4H-SiC(0001), the HSE06 barrier for electrons from 4H-SiC into amorphous Al₂O₃, at its (0001) face, is 0.89 eV (57%) under one laboratory's measurement. On Al₂O₃ on 4H-SiC(0001): The disorder of so small a cell leaves a built-in field of about 0.9 V/nm in the film, in HSE06, which shifts its levels with depth."], "members": [{"member": "2 F", "note": "Bare: In HSE06 these atoms have left their sites in the clean stack, by up to 1.7 Å: in charge 0, Al197. The energies and levels of such a charge include that rearrangement. With the passivant: In HSE06 these atoms have left their sites in the clean stack, by up to 1.9 Å: in charge 0, Al197. The energies and levels of such a charge include that rearrangement.", "HSE06": -9.19, "HISS": -9.93, "r²SCAN": -9.58}, {"member": "2 H", "note": "At mid-gap HSE06 has the charge 0 when bare, and +2 with the passivant. In HSE06's charge +4 the passivant has left the vacancy's neighbours, and bonds only to O257 and O162. That charge's energies and levels are those of the open vacancy with the passivant beside it. In HSE06's charge +3 the passivant has left the vacancy's neighbours, and bonds only to O257 and O162. That charge's energies and levels are those of the open vacancy with the passivant beside it. Bare: In HSE06 these atoms have left their sites in the clean stack, by up to 1.7 Å: in charge 0, Al197. The energies and levels of such a charge include that rearrangement.", "HSE06": -0.5, "HISS": -0.74, "r²SCAN": -0.07}, {"member": "F", "note": "At mid-gap HSE06 has the charge 0 when bare, and +1 with the passivant. Bare: In HSE06 these atoms have left their sites in the clean stack, by up to 1.7 Å: in charge 0, Al197. The energies and levels of such a charge include that rearrangement. With the passivant: In HSE06 these atoms have left their sites in the clean stack, by up to 2.2 Å: in charge 0, Al197; in charge −1, O159 and Al197. The energies and levels of such a charge include that rearrangement.", "HSE06": -5.39, "HISS": -5.78, "r²SCAN": -5.45}, {"member": "H", "note": "At mid-gap HSE06 has the charge 0 when bare, and +1 with the passivant. In HSE06's charge +3 the passivant has left the vacancy's neighbours, and bonds only to O162. That charge's energies and levels are those of the open vacancy with the passivant beside it. In HSE06's charge +2 the passivant has left the vacancy's neighbours, and bonds only to O162. That charge's energies and levels are those of the open vacancy with the passivant beside it. Bare: In HSE06 these atoms have left their sites in the clean stack, by up to 1.7 Å: in charge 0, Al197; in charge −1 and −2, O159 and Al197. The energies and levels of such a charge include that rearrangement. With the passivant: In HSE06 these atoms have left their sites in the clean stack, by up to 1.5 Å: in charge −1, O159. The energies and levels of such a charge include that rearrangement.", "HSE06": -1.05, "HISS": -1.24, "r²SCAN": -0.92}, {"member": "N", "note": "At mid-gap HSE06 has the charge 0 when bare, and −1 with the passivant. Bare: In HSE06 these atoms have left their sites in the clean stack, by up to 1.7 Å: in charge 0, Al197. The energies and levels of such a charge include that rearrangement. With the passivant: In HSE06 these atoms have left their sites in the clean stack, by up to 1.6 Å: in charge −1, Al197. The energies and levels of such a charge include that rearrangement.", "HSE06": -1.41, "HISS": -1.6, "r²SCAN": -1.84}], "agreement": {"margin": 0.05, "all methods": {"on_each_member's_sign": {"agree": 5, "disagree": 0}, "on_each_pair's_order": {"agree": 10, "disagree": 0}}, "HISS against HSE06": {"on_each_member's_sign": {"agree": 5, "disagree": 0}, "on_each_pair's_order": {"agree": 10, "disagree": 0}, "mean_difference": -0.35, "mean_absolute_difference_as_percent_of_the_mean_size": 10.0, "mean_absolute_difference_in_changes_between_members_as_percent_of_their_mean_size": 6.0}, "r²SCAN against HSE06": {"on_each_member's_sign": {"agree": 5, "disagree": 0}, "on_each_pair's_order": {"agree": 10, "disagree": 0}, "mean_difference": -0.064, "mean_absolute_difference_as_percent_of_the_mean_size": 8.2, "mean_absolute_difference_in_changes_between_members_as_percent_of_their_mean_size": 10.3}}}, {"quantity": "the level +3/+2 with the passivant, in eV over the valence edge of 4H-SiC", "methods_and_checks": ["Plane-wave PAW DFT, with waves that fade out about a cutoff of 510 eV and end at 561, the one k-point (¼, ¼, ¼) and 0.01 eV of Gaussian smearing. The meta-GGA r²SCAN and the screened hybrid HSE06 each relaxed all the atoms, at a fixed lattice. The learned potential PET-MAD proposed the forms. Each defect is in its lowest held charge, and a group such as OH is whole unless a note says otherwise. A layer's band edges are calculated apart, in the same functional on a k-mesh, and lined up by the potential at its inner atoms. They are the bulk material's, and lack a thin layer's confinement, though a monolayer's are those of the lone sheet. A crystal's have r²SCAN's shift from spin–orbit coupling, which nothing else has, and a glass's lie in the tails of its bands. Against 10 measured activation energies of H₂'s reaction with dangling bonds and of the H's loss, with zero-point terms, HSE06 was 0.35 eV off on average (16% of their size). That missed our marks, but beat predicting no change between like cases. The others' mean misses were: HISS 0.36 eV (17%), r²SCAN 0.39 eV (18%). At the Si and Ge of a channel, its barriers counted from H₂ in the gas were on average 0.33 eV too low (21%), and its energies to free an H atom 0.48 eV too high (18%). Some of the measured barriers count from H₂ dissolved in the oxide, which could move that first error by 0.1 eV (6%) either way. Those are all in Si, SiGe, SiC or SiO₂, and no other material's, passivant's or step's energy was checked. r²SCAN's anharmonic X–H stretches were on average 2.6% from 12 measured ones, some of them on free surfaces. That failed our check, as it did no better between like cases than predicting no change. Against 10 measured levels of dangling bonds at Si and SiC under SiO₂, HSE06 was 0.58 eV off on average (28% of the gap). That failed our check, as it did no better between like cases than predicting no change. On Si its +1/0 levels were on average 0.31 eV too low (28%), and its 0/−1 levels 0.13 eV too high (12%). On SiC those of a C adatom over a second-layer C, which may not be the measured centre, were 2.01 eV too high (62%). On the hollow site, which was tried afterwards, its +1/0 level was 0.43 eV too low (13%), and its 0/−1 level 0.92 eV too high (28%). Against 46 measured levels of main-group defects in bulk crystals, placed in the middle of such stacks' channels, HSE06 gave a value for 43, and was 0.13 eV off on average (7% of the gap). That missed our marks, but beat predicting no change between like cases. Against 24 measured levels of transition metals placed likewise, HSE06 was 0.18 eV off on average (13% of the gap). That passed our check. Against 9 measured levels in insulators, which are less surely assigned, HSE06 gave a value for 7, and was 0.54 eV off on average (8% of the insulator's calculated gap), mostly too low. That missed our marks, but beat predicting no change between like cases. Against 36 measured valence offsets at insulators, HSE06 was 0.73 eV off on average (36% of their size), mostly too low. That missed our marks, but beat predicting no change between like cases. HSE06's isotropic hyperfine couplings were a median of 22% from 9 measured ones. That missed our marks, but beat predicting no change between like cases. For Al₂O₃ on 4H-SiC(0001), the HSE06 barrier for holes from 4H-SiC into amorphous Al₂O₃, at its (0001) face, is 0.25 eV (14%) under one laboratory's measurement. For Al₂O₃ on 4H-SiC(0001), the HSE06 barrier for electrons from 4H-SiC into amorphous Al₂O₃, at its (0001) face, is 0.89 eV (57%) under one laboratory's measurement. On Al₂O₃ on 4H-SiC(0001): The disorder of so small a cell leaves a built-in field of about 0.9 V/nm in the film, in HSE06, which shifts its levels with depth."], "members": [{"member": "2 H", "note": "In HSE06 these two charges are never the lowest together. In HSE06's charge +4 the passivant has left the vacancy's neighbours, and bonds only to O257 and O162. That charge's energies and levels are those of the open vacancy with the passivant beside it. In HSE06's charge +3 the passivant has left the vacancy's neighbours, and bonds only to O257 and O162. That charge's energies and levels are those of the open vacancy with the passivant beside it. Bare: In HSE06 these atoms have left their sites in the clean stack, by up to 1.7 Å: in charge 0, Al197. The energies and levels of such a charge include that rearrangement.", "HSE06": -0.87, "HISS": -0.6, "TASK": -1.73, "r²SCAN": -1.35}, {"member": "H", "note": "In HSE06 these two charges are never the lowest together. In HSE06's charge +3 the passivant has left the vacancy's neighbours, and bonds only to O162. That charge's energies and levels are those of the open vacancy with the passivant beside it. In HSE06's charge +2 the passivant has left the vacancy's neighbours, and bonds only to O162. That charge's energies and levels are those of the open vacancy with the passivant beside it. Bare: In HSE06 these atoms have left their sites in the clean stack, by up to 1.7 Å: in charge 0, Al197; in charge −1 and −2, O159 and Al197. The energies and levels of such a charge include that rearrangement. With the passivant: In HSE06 these atoms have left their sites in the clean stack, by up to 1.5 Å: in charge −1, O159. The energies and levels of such a charge include that rearrangement.", "HSE06": 0.89, "HISS": 1.19, "TASK": 0.5, "r²SCAN": 0.36}], "agreement": {"margin": 0.05, "HISS against HSE06": {"on_each_member's_sign": {"agree": 2, "disagree": 0}, "on_each_pair's_order": {"agree": 1, "disagree": 0}, "mean_difference": 0.285, "mean_absolute_difference_as_percent_of_the_mean_size": 32.4, "mean_absolute_difference_in_changes_between_members_as_percent_of_their_mean_size": 1.7}, "TASK against HSE06": {"on_each_member's_sign": {"agree": 2, "disagree": 0}, "on_each_pair's_order": {"agree": 1, "disagree": 0}, "mean_difference": -0.625, "mean_absolute_difference_as_percent_of_the_mean_size": 71.0, "mean_absolute_difference_in_changes_between_members_as_percent_of_their_mean_size": 26.7}, "r²SCAN against HSE06": {"on_each_member's_sign": {"agree": 2, "disagree": 0}, "on_each_pair's_order": {"agree": 1, "disagree": 0}, "mean_difference": -0.505, "mean_absolute_difference_as_percent_of_the_mean_size": 57.4, "mean_absolute_difference_in_changes_between_members_as_percent_of_their_mean_size": 2.8}}}, {"quantity": "the level +1/0 with the passivant, in eV over the valence edge of 4H-SiC", "methods_and_checks": ["Plane-wave PAW DFT, with waves that fade out about a cutoff of 510 eV and end at 561, the one k-point (¼, ¼, ¼) and 0.01 eV of Gaussian smearing. The meta-GGA r²SCAN and the screened hybrid HSE06 each relaxed all the atoms, at a fixed lattice. The learned potential PET-MAD proposed the forms. Each defect is in its lowest held charge, and a group such as OH is whole unless a note says otherwise. A layer's band edges are calculated apart, in the same functional on a k-mesh, and lined up by the potential at its inner atoms. They are the bulk material's, and lack a thin layer's confinement, though a monolayer's are those of the lone sheet. A crystal's have r²SCAN's shift from spin–orbit coupling, which nothing else has, and a glass's lie in the tails of its bands. Against 10 measured activation energies of H₂'s reaction with dangling bonds and of the H's loss, with zero-point terms, HSE06 was 0.35 eV off on average (16% of their size). That missed our marks, but beat predicting no change between like cases. The others' mean misses were: HISS 0.36 eV (17%), r²SCAN 0.39 eV (18%). At the Si and Ge of a channel, its barriers counted from H₂ in the gas were on average 0.33 eV too low (21%), and its energies to free an H atom 0.48 eV too high (18%). Some of the measured barriers count from H₂ dissolved in the oxide, which could move that first error by 0.1 eV (6%) either way. Those are all in Si, SiGe, SiC or SiO₂, and no other material's, passivant's or step's energy was checked. r²SCAN's anharmonic X–H stretches were on average 2.6% from 12 measured ones, some of them on free surfaces. That failed our check, as it did no better between like cases than predicting no change. Against 10 measured levels of dangling bonds at Si and SiC under SiO₂, HSE06 was 0.58 eV off on average (28% of the gap). That failed our check, as it did no better between like cases than predicting no change. On Si its +1/0 levels were on average 0.31 eV too low (28%), and its 0/−1 levels 0.13 eV too high (12%). On SiC those of a C adatom over a second-layer C, which may not be the measured centre, were 2.01 eV too high (62%). On the hollow site, which was tried afterwards, its +1/0 level was 0.43 eV too low (13%), and its 0/−1 level 0.92 eV too high (28%). Against 46 measured levels of main-group defects in bulk crystals, placed in the middle of such stacks' channels, HSE06 gave a value for 43, and was 0.13 eV off on average (7% of the gap). That missed our marks, but beat predicting no change between like cases. Against 24 measured levels of transition metals placed likewise, HSE06 was 0.18 eV off on average (13% of the gap). That passed our check. Against 9 measured levels in insulators, which are less surely assigned, HSE06 gave a value for 7, and was 0.54 eV off on average (8% of the insulator's calculated gap), mostly too low. That missed our marks, but beat predicting no change between like cases. Against 36 measured valence offsets at insulators, HSE06 was 0.73 eV off on average (36% of their size), mostly too low. That missed our marks, but beat predicting no change between like cases. HSE06's isotropic hyperfine couplings were a median of 22% from 9 measured ones. That missed our marks, but beat predicting no change between like cases. For Al₂O₃ on 4H-SiC(0001), the HSE06 barrier for holes from 4H-SiC into amorphous Al₂O₃, at its (0001) face, is 0.25 eV (14%) under one laboratory's measurement. For Al₂O₃ on 4H-SiC(0001), the HSE06 barrier for electrons from 4H-SiC into amorphous Al₂O₃, at its (0001) face, is 0.89 eV (57%) under one laboratory's measurement. On Al₂O₃ on 4H-SiC(0001): The disorder of so small a cell leaves a built-in field of about 0.9 V/nm in the film, in HSE06, which shifts its levels with depth."], "members": [{"member": "F", "note": "In HSE06 these two charges are never the lowest together. Bare: In HSE06 these atoms have left their sites in the clean stack, by up to 1.7 Å: in charge 0, Al197. The energies and levels of such a charge include that rearrangement. With the passivant: In HSE06 these atoms have left their sites in the clean stack, by up to 2.2 Å: in charge 0, Al197; in charge −1, O159 and Al197. The energies and levels of such a charge include that rearrangement.", "HSE06": 3.64, "HISS": 3.99, "TASK": 3.74, "r²SCAN": 3.17}, {"member": "H", "note": "In HSE06 these two charges are never the lowest together. In HSE06's charge +3 the passivant has left the vacancy's neighbours, and bonds only to O162. That charge's energies and levels are those of the open vacancy with the passivant beside it. In HSE06's charge +2 the passivant has left the vacancy's neighbours, and bonds only to O162. That charge's energies and levels are those of the open vacancy with the passivant beside it. Bare: In HSE06 these atoms have left their sites in the clean stack, by up to 1.7 Å: in charge 0, Al197; in charge −1 and −2, O159 and Al197. The energies and levels of such a charge include that rearrangement. With the passivant: In HSE06 these atoms have left their sites in the clean stack, by up to 1.5 Å: in charge −1, O159. The energies and levels of such a charge include that rearrangement.", "HSE06": 3.38, "HISS": 3.9, "TASK": 3.28, "r²SCAN": 2.87}, {"member": "N", "note": "Bare: In HSE06 these atoms have left their sites in the clean stack, by up to 1.7 Å: in charge 0, Al197. The energies and levels of such a charge include that rearrangement. With the passivant: In HSE06 these atoms have left their sites in the clean stack, by up to 1.6 Å: in charge −1, Al197. The energies and levels of such a charge include that rearrangement.", "HSE06": -0.57, "HISS": -0.42, "TASK": -1.2, "r²SCAN": -1.12}], "agreement": {"margin": 0.05, "HISS against HSE06": {"on_each_member's_sign": {"agree": 3, "disagree": 0}, "on_each_pair's_order": {"agree": 3, "disagree": 0}, "mean_difference": 0.34, "mean_absolute_difference_as_percent_of_the_mean_size": 13.4, "mean_absolute_difference_in_changes_between_members_as_percent_of_their_mean_size": 8.8}, "TASK against HSE06": {"on_each_member's_sign": {"agree": 3, "disagree": 0}, "on_each_pair's_order": {"agree": 3, "disagree": 0}, "mean_difference": -0.21, "mean_absolute_difference_as_percent_of_the_mean_size": 10.9, "mean_absolute_difference_in_changes_between_members_as_percent_of_their_mean_size": 17.3}, "r²SCAN against HSE06": {"on_each_member's_sign": {"agree": 3, "disagree": 0}, "on_each_pair's_order": {"agree": 3, "disagree": 0}, "mean_difference": -0.51, "mean_absolute_difference_as_percent_of_the_mean_size": 20.2, "mean_absolute_difference_in_changes_between_members_as_percent_of_their_mean_size": 1.9}}}, {"quantity": "the level +1/−1 with the passivant, in eV over the valence edge of 4H-SiC", "methods_and_checks": ["Plane-wave PAW DFT, with waves that fade out about a cutoff of 510 eV and end at 561, the one k-point (¼, ¼, ¼) and 0.01 eV of Gaussian smearing. The meta-GGA r²SCAN and the screened hybrid HSE06 each relaxed all the atoms, at a fixed lattice. The learned potential PET-MAD proposed the forms. Each defect is in its lowest held charge, and a group such as OH is whole unless a note says otherwise. A layer's band edges are calculated apart, in the same functional on a k-mesh, and lined up by the potential at its inner atoms. They are the bulk material's, and lack a thin layer's confinement, though a monolayer's are those of the lone sheet. A crystal's have r²SCAN's shift from spin–orbit coupling, which nothing else has, and a glass's lie in the tails of its bands. Against 10 measured activation energies of H₂'s reaction with dangling bonds and of the H's loss, with zero-point terms, HSE06 was 0.35 eV off on average (16% of their size). That missed our marks, but beat predicting no change between like cases. The others' mean misses were: HISS 0.36 eV (17%), r²SCAN 0.39 eV (18%). At the Si and Ge of a channel, its barriers counted from H₂ in the gas were on average 0.33 eV too low (21%), and its energies to free an H atom 0.48 eV too high (18%). Some of the measured barriers count from H₂ dissolved in the oxide, which could move that first error by 0.1 eV (6%) either way. Those are all in Si, SiGe, SiC or SiO₂, and no other material's, passivant's or step's energy was checked. r²SCAN's anharmonic X–H stretches were on average 2.6% from 12 measured ones, some of them on free surfaces. That failed our check, as it did no better between like cases than predicting no change. Against 10 measured levels of dangling bonds at Si and SiC under SiO₂, HSE06 was 0.58 eV off on average (28% of the gap). That failed our check, as it did no better between like cases than predicting no change. On Si its +1/0 levels were on average 0.31 eV too low (28%), and its 0/−1 levels 0.13 eV too high (12%). On SiC those of a C adatom over a second-layer C, which may not be the measured centre, were 2.01 eV too high (62%). On the hollow site, which was tried afterwards, its +1/0 level was 0.43 eV too low (13%), and its 0/−1 level 0.92 eV too high (28%). Against 46 measured levels of main-group defects in bulk crystals, placed in the middle of such stacks' channels, HSE06 gave a value for 43, and was 0.13 eV off on average (7% of the gap). That missed our marks, but beat predicting no change between like cases. Against 24 measured levels of transition metals placed likewise, HSE06 was 0.18 eV off on average (13% of the gap). That passed our check. Against 9 measured levels in insulators, which are less surely assigned, HSE06 gave a value for 7, and was 0.54 eV off on average (8% of the insulator's calculated gap), mostly too low. That missed our marks, but beat predicting no change between like cases. Against 36 measured valence offsets at insulators, HSE06 was 0.73 eV off on average (36% of their size), mostly too low. That missed our marks, but beat predicting no change between like cases. HSE06's isotropic hyperfine couplings were a median of 22% from 9 measured ones. That missed our marks, but beat predicting no change between like cases. For Al₂O₃ on 4H-SiC(0001), the HSE06 barrier for holes from 4H-SiC into amorphous Al₂O₃, at its (0001) face, is 0.25 eV (14%) under one laboratory's measurement. For Al₂O₃ on 4H-SiC(0001), the HSE06 barrier for electrons from 4H-SiC into amorphous Al₂O₃, at its (0001) face, is 0.89 eV (57%) under one laboratory's measurement. On Al₂O₃ on 4H-SiC(0001): The disorder of so small a cell leaves a built-in field of about 0.9 V/nm in the film, in HSE06, which shifts its levels with depth."], "members": [{"member": "F", "note": "Bare: In HSE06 these atoms have left their sites in the clean stack, by up to 1.7 Å: in charge 0, Al197. The energies and levels of such a charge include that rearrangement. With the passivant: In HSE06 these atoms have left their sites in the clean stack, by up to 2.2 Å: in charge 0, Al197; in charge −1, O159 and Al197. The energies and levels of such a charge include that rearrangement.", "HSE06": 2.95, "HISS": 3.3, "TASK": 3.07, "r²SCAN": 2.59}, {"member": "H", "note": "In HSE06's charge +3 the passivant has left the vacancy's neighbours, and bonds only to O162. That charge's energies and levels are those of the open vacancy with the passivant beside it. In HSE06's charge +2 the passivant has left the vacancy's neighbours, and bonds only to O162. That charge's energies and levels are those of the open vacancy with the passivant beside it. Bare: In HSE06 these atoms have left their sites in the clean stack, by up to 1.7 Å: in charge 0, Al197; in charge −1 and −2, O159 and Al197. The energies and levels of such a charge include that rearrangement. With the passivant: In HSE06 these atoms have left their sites in the clean stack, by up to 1.5 Å: in charge −1, O159. The energies and levels of such a charge include that rearrangement.", "HSE06": 2.82, "HISS": 3.17, "TASK": 2.91, "r²SCAN": 2.44}], "agreement": {"margin": 0.05, "HISS against HSE06": {"on_each_member's_sign": {"agree": 2, "disagree": 0}, "on_each_pair's_order": {"agree": 1, "disagree": 0}, "mean_difference": 0.35, "mean_absolute_difference_as_percent_of_the_mean_size": 12.1, "mean_absolute_difference_in_changes_between_members_as_percent_of_their_mean_size": 0.0}, "TASK against HSE06": {"on_each_member's_sign": {"agree": 2, "disagree": 0}, "on_each_pair's_order": {"agree": 1, "disagree": 0}, "mean_difference": 0.105, "mean_absolute_difference_as_percent_of_the_mean_size": 3.6, "mean_absolute_difference_in_changes_between_members_as_percent_of_their_mean_size": 23.1}, "r²SCAN against HSE06": {"on_each_member's_sign": {"agree": 2, "disagree": 0}, "on_each_pair's_order": {"agree": 1, "disagree": 0}, "mean_difference": -0.37, "mean_absolute_difference_as_percent_of_the_mean_size": 12.8, "mean_absolute_difference_in_changes_between_members_as_percent_of_their_mean_size": 15.4}}}, {"quantity": "the level 0/−1 with the passivant, in eV over the valence edge of 4H-SiC", "methods_and_checks": ["Plane-wave PAW DFT, with waves that fade out about a cutoff of 510 eV and end at 561, the one k-point (¼, ¼, ¼) and 0.01 eV of Gaussian smearing. The meta-GGA r²SCAN and the screened hybrid HSE06 each relaxed all the atoms, at a fixed lattice. The learned potential PET-MAD proposed the forms. Each defect is in its lowest held charge, and a group such as OH is whole unless a note says otherwise. A layer's band edges are calculated apart, in the same functional on a k-mesh, and lined up by the potential at its inner atoms. They are the bulk material's, and lack a thin layer's confinement, though a monolayer's are those of the lone sheet. A crystal's have r²SCAN's shift from spin–orbit coupling, which nothing else has, and a glass's lie in the tails of its bands. Against 10 measured activation energies of H₂'s reaction with dangling bonds and of the H's loss, with zero-point terms, HSE06 was 0.35 eV off on average (16% of their size). That missed our marks, but beat predicting no change between like cases. The others' mean misses were: HISS 0.36 eV (17%), r²SCAN 0.39 eV (18%). At the Si and Ge of a channel, its barriers counted from H₂ in the gas were on average 0.33 eV too low (21%), and its energies to free an H atom 0.48 eV too high (18%). Some of the measured barriers count from H₂ dissolved in the oxide, which could move that first error by 0.1 eV (6%) either way. Those are all in Si, SiGe, SiC or SiO₂, and no other material's, passivant's or step's energy was checked. r²SCAN's anharmonic X–H stretches were on average 2.6% from 12 measured ones, some of them on free surfaces. That failed our check, as it did no better between like cases than predicting no change. Against 10 measured levels of dangling bonds at Si and SiC under SiO₂, HSE06 was 0.58 eV off on average (28% of the gap). That failed our check, as it did no better between like cases than predicting no change. On Si its +1/0 levels were on average 0.31 eV too low (28%), and its 0/−1 levels 0.13 eV too high (12%). On SiC those of a C adatom over a second-layer C, which may not be the measured centre, were 2.01 eV too high (62%). On the hollow site, which was tried afterwards, its +1/0 level was 0.43 eV too low (13%), and its 0/−1 level 0.92 eV too high (28%). Against 46 measured levels of main-group defects in bulk crystals, placed in the middle of such stacks' channels, HSE06 gave a value for 43, and was 0.13 eV off on average (7% of the gap). That missed our marks, but beat predicting no change between like cases. Against 24 measured levels of transition metals placed likewise, HSE06 was 0.18 eV off on average (13% of the gap). That passed our check. Against 9 measured levels in insulators, which are less surely assigned, HSE06 gave a value for 7, and was 0.54 eV off on average (8% of the insulator's calculated gap), mostly too low. That missed our marks, but beat predicting no change between like cases. Against 36 measured valence offsets at insulators, HSE06 was 0.73 eV off on average (36% of their size), mostly too low. That missed our marks, but beat predicting no change between like cases. HSE06's isotropic hyperfine couplings were a median of 22% from 9 measured ones. That missed our marks, but beat predicting no change between like cases. For Al₂O₃ on 4H-SiC(0001), the HSE06 barrier for holes from 4H-SiC into amorphous Al₂O₃, at its (0001) face, is 0.25 eV (14%) under one laboratory's measurement. For Al₂O₃ on 4H-SiC(0001), the HSE06 barrier for electrons from 4H-SiC into amorphous Al₂O₃, at its (0001) face, is 0.89 eV (57%) under one laboratory's measurement. On Al₂O₃ on 4H-SiC(0001): The disorder of so small a cell leaves a built-in field of about 0.9 V/nm in the film, in HSE06, which shifts its levels with depth."], "members": [{"member": "F", "note": "In HSE06 these two charges are never the lowest together. Bare: In HSE06 these atoms have left their sites in the clean stack, by up to 1.7 Å: in charge 0, Al197. The energies and levels of such a charge include that rearrangement. With the passivant: In HSE06 these atoms have left their sites in the clean stack, by up to 2.2 Å: in charge 0, Al197; in charge −1, O159 and Al197. The energies and levels of such a charge include that rearrangement.", "HSE06": 2.26, "HISS": 2.61, "TASK": 2.39, "r²SCAN": 2.0}, {"member": "H", "note": "In HSE06 these two charges are never the lowest together. In HSE06's charge +3 the passivant has left the vacancy's neighbours, and bonds only to O162. That charge's energies and levels are those of the open vacancy with the passivant beside it. In HSE06's charge +2 the passivant has left the vacancy's neighbours, and bonds only to O162. That charge's energies and levels are those of the open vacancy with the passivant beside it. Bare: In HSE06 these atoms have left their sites in the clean stack, by up to 1.7 Å: in charge 0, Al197; in charge −1 and −2, O159 and Al197. The energies and levels of such a charge include that rearrangement. With the passivant: In HSE06 these atoms have left their sites in the clean stack, by up to 1.5 Å: in charge −1, O159. The energies and levels of such a charge include that rearrangement.", "HSE06": 2.26, "HISS": 2.44, "TASK": 2.54, "r²SCAN": 2.02}, {"member": "N", "note": "Bare: In HSE06 these atoms have left their sites in the clean stack, by up to 1.7 Å: in charge 0, Al197. The energies and levels of such a charge include that rearrangement. With the passivant: In HSE06 these atoms have left their sites in the clean stack, by up to 1.6 Å: in charge −1, Al197. The energies and levels of such a charge include that rearrangement.", "HSE06": 0.95, "HISS": 1.25, "TASK": 0.57, "r²SCAN": 0.57}], "agreement": {"margin": 0.05, "HISS against HSE06": {"on_each_member's_sign": {"agree": 3, "disagree": 0}, "on_each_pair's_order": {"agree": 2, "disagree": 0, "too_close_to_tell": 1}, "mean_difference": 0.277, "mean_absolute_difference_as_percent_of_the_mean_size": 15.2, "mean_absolute_difference_in_changes_between_members_as_percent_of_their_mean_size": 13.0}, "TASK against HSE06": {"on_each_member's_sign": {"agree": 3, "disagree": 0}, "on_each_pair's_order": {"agree": 2, "disagree": 0, "too_close_to_tell": 1}, "mean_difference": 0.01, "mean_absolute_difference_as_percent_of_the_mean_size": 14.4, "mean_absolute_difference_in_changes_between_members_as_percent_of_their_mean_size": 50.4}, "r²SCAN against HSE06": {"on_each_member's_sign": {"agree": 3, "disagree": 0}, "on_each_pair's_order": {"agree": 2, "disagree": 0, "too_close_to_tell": 1}, "mean_difference": -0.293, "mean_absolute_difference_as_percent_of_the_mean_size": 16.1, "mean_absolute_difference_in_changes_between_members_as_percent_of_their_mean_size": 10.7}}}]}